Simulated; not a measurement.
{"formula": "BaSr2Al2Sb4", "space_group": "C2/m", "property": "electric field gradients and quadrupole couplings", "method": {"name": "r²SCAN+rVV10", "program": "dft", "known_error": "In our tests on 74 crystals, 83 quadrupole couplings of various elements lay typically 10% from the measured ones, and within 25% four times in five, though small ones can be far off."}, "notes": ["The gradients are for atoms at rest. Vzz is the tensor's principal value of largest size. A coupling is the size of eQVzz/h, for the isotope's tabulated quadrupole moment Q (Stone, IAEA, INDC(NDS)-0833, 2021). A site's number counts its element's sites in the structure's order.", "Spin–orbit coupling is left out, which can move the gradients at and beside Sb. In our tests it moved some heavy elements' by next to nothing, and Bi's in Bi₂Se₃ by over half."], "caution": "Some of these results are doubtful; see the notes after them.", "values": {"sites": {"Ba": {"Vzz_1e21_V_per_m2": 6.55, "asymmetry": 0.26, "isotope": "137Ba", "quadrupole_coupling_size_MHz": 37.4, "highest_NQR_line_MHz": 18.9}, "Sr": {"Vzz_1e21_V_per_m2": 1.85, "asymmetry": 0.38, "isotope": "87Sr", "quadrupole_coupling_size_MHz": 13.6, "highest_NQR_line_MHz": 2.24}, "Al": {"Vzz_1e21_V_per_m2": -1.18, "asymmetry": 0.1, "isotope": "27Al", "quadrupole_coupling_size_MHz": 4.18, "highest_NQR_line_MHz": 1.25}, "Sb1": {"Vzz_1e21_V_per_m2": -12.8, "asymmetry": 0.48, "Vzz_axis": "at 62° to its shortest bond (to Al)", "isotope": "121Sb", "quadrupole_coupling_size_MHz": 168, "highest_NQR_line_MHz": 48.3}, "Sb2": {"Vzz_1e21_V_per_m2": 30.1, "asymmetry": 0.19, "Vzz_axis": "at 16° to its shortest bond (to Al)", "isotope": "121Sb", "quadrupole_coupling_size_MHz": 395, "highest_NQR_line_MHz": 118}}}, "structure": {"cell": {"a": 17.172, "b": 4.462, "c": 8.196, "beta": 110.37}, "sites": [["Ba", "2a", 0, 0, 0], ["Sr", "4i", 0.1249, 0, 0.5426], ["Al", "4i", 0.3268, 0, 0.0186], ["Sb", "4i", 0.2176, 0, 0.2017], ["Sb", "4i", 0.4711, 0, 0.2857]], "relaxed_in": "r²SCAN+rVV10", "starting_structure": "a calculated one from the Alexandria database"}, "ground_state": {"method": "r²SCAN+rVV10", "program": "dft", "energy_above_hull_meV_per_atom": 82, "magnetic_order": "none"}, "notes_on_the_results": {"notes": ["By Löwdin's projections, Sb1's p orbital along the axis of Vzz holds 1.33 electrons, and the two across it 1.22 each on average; Sb2's p orbital along the axis of Vzz holds 1.05 electrons, and the two across it 1.38 each on average. These counts move charge from anions to cations, so they compare only between sites with like neighbours, and to about 0.03 electron. In our tests such counts followed large changes of a gradient, but not always those of about 10%.", "At Ba, Sr and Al, a coarser mesh of k-points may change the gradient by up to a quarter, or by 0.04 × 10²¹ V/m² where it is small.", "The remaining notes are on the crystal's structure and ground state.", "The ground state's bands, in r²SCAN+rVV10, touch or overlap only slightly, and that functional can close a real gap."]}, "run_times": {"this_property": ["r²SCAN+rVV10 single point with electric field gradients, 2 runs (9 atoms): 20 s (648 k-points) and 36 s (1,440 k-points) on 16 vCPUs (AMD EPYC).", "r²SCAN+rVV10 single point (9 atoms, 405 k-points): 11 s on 16 vCPUs (AMD EPYC).", "Together these used 18 vCPU-minutes."]}}